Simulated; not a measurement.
{"formula": "MgCd3Te4", "space_group": "Amm2", "property": "Seebeck coefficient against doping and temperature", "of": {"carriers": "holes"}, "method": {"name": "Boltzmann equation at a constant relaxation time, on r²SCAN's bands with spin–orbit coupling and without rVV10", "program": "The DFT code and BoltzTraP2 26.3.1"}, "notes": ["BoltzTraP2 interpolated the bands from 170 k-points that symmetry leaves distinct, and misses further points near the edges by about 1 meV.", "Each mass is that of one parabolic band with as many holes and the same conductivity or Seebeck coefficient.", "The values without an axis are for grains of all orientations side by side.", "While one sign of carrier conducts, the coefficient depends on how the relaxation time changes with energy, and not on its length. The second set of values has scattering in proportion to the density of states, which in doped crystals missed measurements by more, nearly always falling short, and sometimes had the wrong sign.", "The highest power factor is sought among the dopings of 10¹⁷ to 10²¹ per cm³ that give the coefficient the carriers' own sign, and leave the Fermi level within 0.5 eV of the gap.", "Doping only moves the Fermi level in the static crystal's bands, which is crude at 10²¹ per cm³. Phonon drag and polarons are left out, and whether the crystal can be so doped or so heated isn't calculated.", "The remaining notes are on the crystal's structure and ground state.", "The gap in r²SCAN+rVV10 is typically 20 to 30% too narrow, by our tests.", "With spin–orbit coupling a gap in r²SCAN+rVV10 is usually too narrow, so it needn't be nearer the real one than the gap without."], "caution": "Some of these results are doubtful; see the notes after them.", "values": {"net_doping_per_cm3": [1e+18, 1e+19, 1e+20, 1e+21], "seebeck_coefficient_microvolt_per_K": {"300 K": [484, 291, 122, 33], "600 K": [583, 386, 199, 64], "900 K": [640, 443, 251, 94]}, "seebeck_coefficient_with_scattering_by_density_of_states_microvolt_per_K": {"300 K": [405, 221, 79, 13], "600 K": [516, 320, 142, 29], "900 K": [568, 377, 188, 46]}, "seebeck_coefficient_by_axis_microvolt_per_K": {"a": {"300 K": [471, 280, 119, 35], "600 K": [579, 382, 198, 66], "900 K": [639, 442, 251, 95]}, "b": {"300 K": [499, 302, 125, 31], "600 K": [588, 390, 201, 62], "900 K": [642, 444, 251, 93]}, "c": {"300 K": [488, 294, 122, 33], "600 K": [584, 387, 200, 65], "900 K": [641, 443, 251, 93]}}, "conductivity_over_relaxation_time_1e18_per_ohm_m_s": {"300 K": [0.045, 0.45, 4.3, 33], "600 K": [0.041, 0.41, 4.0, 32], "900 K": [0.038, 0.38, 3.7, 30]}, "conductivity_over_relaxation_time_by_axis_1e18_per_ohm_m_s": {"a": {"300 K": [0.054, 0.52, 4.7, 37], "600 K": [0.046, 0.46, 4.4, 35], "900 K": [0.042, 0.42, 4.1, 34]}, "b": {"300 K": [0.037, 0.38, 3.9, 30], "600 K": [0.037, 0.37, 3.6, 29], "900 K": [0.034, 0.34, 3.4, 27]}, "c": {"300 K": [0.044, 0.44, 4.2, 33], "600 K": [0.041, 0.41, 4.0, 32], "900 K": [0.038, 0.38, 3.7, 30]}}, "undoped_seebeck_coefficient_microvolt_per_K": {"900 K": -493}, "undoped_seebeck_coefficient_with_scattering_by_density_of_states_microvolt_per_K": {"900 K": -739}, "undoped_seebeck_coefficient_by_axis_microvolt_per_K": {"a": {"900 K": -480}, "b": {"900 K": -510}, "c": {"900 K": -491}}, "undoped_conductivity_over_relaxation_time_1e18_per_ohm_m_s": {"900 K": 0.0012}, "undoped_conductivity_over_relaxation_time_by_axis_1e18_per_ohm_m_s": {"a": {"900 K": 0.0013}, "b": {"900 K": 0.0012}, "c": {"900 K": 0.0012}}, "undoped_carriers_of_each_sign_per_cm3": {"900 K": 5500000000000000.0}, "fermi_level_below_the_valence_band_top_eV": {"300 K": [-0.07, -0.01, 0.08, 0.32], "600 K": [-0.21, -0.09, 0.05, 0.31], "900 K": [-0.38, -0.2, 0.0, 0.29]}, "conductivity_mass_in_electron_masses": {"300 K": [0.63, 0.63, 0.66, 0.85], "600 K": [0.68, 0.68, 0.7, 0.88], "900 K": [0.74, 0.74, 0.76, 0.93]}, "seebeck_mass_in_electron_masses": {"300 K": [0.93, 0.95, 0.99, 1.1], "600 K": [1.0, 1.0, 1.0, 1.1], "900 K": [1.0, 1.0, 1.1, 1.1]}, "highest_power_factor_over_relaxation_time_1e10_W_per_m_K2_s": {"300 K": 6.4, "600 K": 18, "900 K": 30}, "doping_at_that_power_factor_per_cm3": {"300 K": 9e+19, "600 K": 3e+20, "900 K": 4e+20}, "seebeck_coefficient_at_that_power_factor_microvolt_per_K": {"300 K": 129, "600 K": 136, "900 K": 146}, "gap_of_these_bands_eV": 1.33}, "structure": {"cell": {"a": 4.596, "b": 9.184, "c": 12.992}, "sites": [["Mg", "2a", 0, 0, 0], ["Cd", "2a", 0, 0, 0.498], ["Cd", "4e", 0.5, 0.2488, 0.249], ["Te", "2b", 0.5, 0, 0.1212], ["Te", "2b", 0.5, 0, 0.6239], ["Te", "4d", 0, 0.247, 0.8752]], "relaxed_in": "r²SCAN+rVV10", "starting_structure": "a calculated one, made by putting other elements into a structure from the Materials Project or the Crystallography Open Database and relaxing it with the learned potential PET-OMat"}, "ground_state": {"method": "r²SCAN+rVV10", "program": "dft", "energy_above_hull_meV_per_atom": 2, "magnetic_order": "none"}, "notes_on_the_results": {"notes": ["The bands have a gap of 1.33 eV, against a gap of 1.58 eV without spin–orbit coupling.", "Within 0.3 eV of their top, the valence bands have maxima at Γ (one valley) and at Γ (one valley, 0.02 eV lower).", "The undoped values hang on the gap, and the coefficient above all on the assumption that electrons and holes have the same relaxation time. At 900 K they hold only for a perfect crystal, since a real one's defects can outnumber so few carriers. At 300 and 600 K the gap is too wide for the sums to give them."], "on_the_method": {"known_error": "In our only tests with gaps over 1 eV in r²SCAN, on three oxides and TiCoSb, whose gaps reach 2.2 eV, it fell short of all 14 measured coefficients, typically by a third."}}, "run_times": {"this_property": ["r²SCAN single point, 2 runs (8 atoms): 6 s (32 k-points) and 13 s (128 k-points) on 4 vCPUs (AMD EPYC).", "r²SCAN single point with band energies, 2 runs (8 atoms, 32 k-points): 6 s (bands at 10 k-points) and 23 s (bands at 63 k-points) on 4 vCPUs (Intel Xeon 6975P-C).", "r²SCAN+SOC single point with band energies, 4 runs (8 atoms, 32 k-points): from 16 s (bands at 33 k-points) to 33 s (bands at 84 k-points) on 16 vCPUs (AMD EPYC), summing to 95 s.", "BoltzTraP2, band interpolation and Boltzmann transport (8 atoms, 16 bands, 170 irreducible k-points): 12 s on 4 vCPUs (AMD EPYC).", "BoltzTraP2, band interpolation and search for valleys (8 atoms, 16 bands, 170 irreducible k-points): 7 s on 4 vCPUs (AMD EPYC).", "Together these used 30 vCPU-minutes."]}}